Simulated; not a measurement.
{"guest": "Mn", "face": "Ru(0001)", "about": "Mn in place of Ru, from the face inwards. That bears on whether it gathers at the face of a growing film of Ru, or is buried in it. The face was cut from the crystal with a = 2.71, c = 4.28 Å.", "method": "Plane-wave PAW DFT in VASP 6.6.1, with its usual datasets at 450 eV. rev-vdW-DF2 made the structures, from the proposals of the learned potential PET-MAD. RPBE, BEEF-vdW and r²SCAN+rVV10 are single points on those, with all lengths scaled to each one's own lattice. The face is an ideal one, in a small cell with no other defect, and energies are electronic unless they say otherwise. The slab is Ru54, 10.6 Å thick with its lowest 18 atoms held, in a cell of 0.57 nm² by 24.2 Å. Its k-mesh is 3×3 for structures and 4×4 shifted for energies, which are extrapolated from a Gaussian smearing of 0.2 eV, and have a dipole correction. The guest's runs have spin, starting with a moment on the guest or from another method's orbitals, and rev-vdW-DF2's nonlocal term has its form for spin. Against rev-vdW-DF2's, lengths are +0.9% in RPBE, +0.8% in BEEF-vdW, -0.3% in r²SCAN+rVV10. The guest is counted from a free Mn atom, in the gas, and the atom that it replaces from solid Ru.", "search": "One Ru atom was replaced in each of 3 of its planes. At each site, PET-MAD relaxed 32 starts up to 1.5 Å off the site, and DFT the lowest one or two that stayed within 2.4 Å of it and left the other atoms on theirs. Any structure in which whole planes of the film had slid was set aside, even if lower, since these values are for the unfaulted film. The guest may be lower between the atoms, on top of the face, or where a neighbour has filled the site, none of which is sought here, and nor is any barrier.", "known_errors": ["Our check against measurements, mostly quoted ones, had only lone atoms in pure metals, with no halogen and only two on a lattice site. It added the interstitials' zero-point energies. For the deepest H's energy against the enthalpy of solution in the bulk, in 14 cases (H), rev-vdW-DF2 was off by a mean 0.11 eV (24% of their mean size), and by 21% in the changes between them, which met our mark. The first figure is 42% in RPBE, 52% in BEEF-vdW and 23% in r²SCAN+rVV10. For the face's state against the deepest, beside the enthalpy of segregation, in 15 cases (C, S, Si and H), rev-vdW-DF2 was off by a mean 0.29 eV (23% of their mean size), and by 56% in the changes between them, which missed our mark. The first figure is 25% in RPBE, 25% in BEEF-vdW and 30% in r²SCAN+rVV10. Those on a lattice site were off by 0.70 eV (50%) and 0.75 eV (79%), against measurements that we had marked beforehand as weak.", "In random samples, the differences between a case's states and tops moved by a mean 0.01 eV (1% of their mean size) and at most 0.10 eV, in 174 cases, with two more k-points each way in rev-vdW-DF2. Lone atoms' formation energies then moved by a mean 0.01 eV (1% of their mean size) and at most 0.14 eV, in 171 cases. The Bader charges' grid wasn't tested.", "Our DFT code, a second code with its own datasets, differed on the energies between states and tops by a mean 0.02 eV (1% of their mean size) and at most 0.14 eV, in 122 cases, and in r²SCAN+rVV10 by a mean 0.02 eV (1% of their mean size) and at most 0.15 eV, in 122 cases. It didn't repeat the formation energies.", "On lattice sites, a larger slab moved those differences in rev-vdW-DF2 by a mean 0.11 eV (13% of their mean size) and at most 0.53 eV, in 18 cases, and the formation energies by a mean 0.09 eV (5% of their mean size) and at most 0.59 eV, in 20 cases.", "Between the atoms, a larger slab moved those differences in rev-vdW-DF2 by a mean 0.08 eV (4% of their mean size) and at most 0.37 eV, in 9 cases, and the formation energies by a mean 0.05 eV (4% of their mean size) and at most 0.20 eV, in 9 cases.", "With three times the starts, on the same potential, 1 of 119 states and 1 of 15 tops were new or over 0.05 eV lower."], "sites": [{"site_under_the_outermost_atoms_Å": 0.0, "the_guest_lies": "in the site", "formation_energy_eV": {"rev-vdW-DF2": -4.08, "RPBE": -3.5, "BEEF-vdW": -3.6, "r²SCAN+rVV10": -4.0, "range": "0.58 eV, 15% of their mean size", "signs": "agree"}, "energy_over_that_at_4.2_Å_eV": {"rev-vdW-DF2": -0.22, "RPBE": -0.31, "BEEF-vdW": -0.31, "r²SCAN+rVV10": -0.61, "range": "0.39 eV, 108% of their mean size", "signs": "agree"}, "in_rev-vdW-DF2": {"move_off_the_site_Å": 0.04, "height_over_the_clean_face's_outermost_atoms_Å": 0.04, "nearest_neighbours_Å": {"Ru": [2.61, 2.61, 2.61, 2.73, 2.73, 2.73, 2.73, 2.73, 2.73]}, "bader_charge_e": 0.51, "largest_move_of_a_film_atom_Å": 0.02, "change_of_the_cell's_moment_μB": 2.4, "it_and_its_neighbours_Å": "Mn 0.00 0.00 0.04; Ru 0.00 -1.55 -2.06; Ru -1.34 0.78 -2.06; Ru 1.34 0.78 -2.06; Ru 1.36 -2.36 0.00; Ru 2.73 0.00 0.00; Ru -1.37 2.36 0.00; Ru -1.36 -2.37 0.00; Ru -2.73 0.00 0.00; Ru 1.37 2.36 0.00"}}, {"site_under_the_outermost_atoms_Å": 2.1, "the_guest_lies": "in the site", "formation_energy_eV": {"rev-vdW-DF2": -4.09, "RPBE": -3.4, "BEEF-vdW": -3.49, "r²SCAN+rVV10": -3.58, "range": "0.69 eV, 19% of their mean size", "signs": "agree"}, "energy_over_that_at_4.2_Å_eV": {"rev-vdW-DF2": -0.24, "RPBE": -0.21, "BEEF-vdW": -0.21, "r²SCAN+rVV10": -0.19, "range": "0.05 eV, 24% of their mean size", "signs": "agree"}, "in_rev-vdW-DF2": {"move_off_the_site_Å": 0.02, "height_over_the_clean_face's_outermost_atoms_Å": -2.04, "nearest_neighbours_Å": {"Ru": [2.52, 2.52, 2.52, 2.64, 2.64, 2.64, 2.7, 2.7, 2.7, 2.7, 2.7, 2.7]}, "bader_charge_e": 0.49, "largest_move_of_a_film_atom_Å": 0.05, "change_of_the_cell's_moment_μB": 0.7, "it_and_its_neighbours_Å": "Mn 0.00 0.00 -2.04; Ru 0.00 1.53 -0.04; Ru -1.33 -0.77 -0.04; Ru 1.33 -0.77 -0.04; Ru 1.34 -0.77 -4.18; Ru -1.34 -0.77 -4.18; Ru 0.00 1.55 -4.18; Ru 2.70 0.00 -2.07; Ru 1.35 -2.34 -2.07; Ru -1.35 2.33 -2.07; Ru -1.35 -2.34 -2.07; Ru -2.70 0.00 -2.07; Ru 1.35 2.33 -2.07"}}, {"site_under_the_outermost_atoms_Å": 4.2, "the_guest_lies": "in the site", "formation_energy_eV": {"rev-vdW-DF2": -3.85, "RPBE": -3.19, "BEEF-vdW": -3.28, "r²SCAN+rVV10": -3.39, "range": "0.66 eV, 19% of their mean size", "signs": "agree"}, "in_rev-vdW-DF2": {"move_off_the_site_Å": 0.0, "height_over_the_clean_face's_outermost_atoms_Å": -4.19, "nearest_neighbours_Å": {"Ru": [2.61, 2.61, 2.61, 2.66, 2.66, 2.66, 2.7, 2.7, 2.7, 2.7, 2.7, 2.7]}, "bader_charge_e": 0.47, "largest_move_of_a_film_atom_Å": 0.04, "change_of_the_cell's_moment_μB": 0.8, "it_and_its_neighbours_Å": "Mn 0.00 0.00 -4.19; Ru -1.34 0.77 -2.09; Ru 1.34 0.77 -2.09; Ru 0.00 -1.55 -2.09; Ru 0.00 -1.55 -6.35; Ru 1.34 0.77 -6.35; Ru -1.34 0.77 -6.35; Ru -2.70 0.00 -4.20; Ru 1.35 -2.33 -4.20; Ru -1.35 2.34 -4.20; Ru 1.35 2.34 -4.20; Ru 2.70 0.00 -4.20; Ru -1.35 -2.33 -4.20"}}], "run_times": ["rev-vdW-DF2 single points on a crystal at several volumes in VASP (2 atoms): 370 s on 16 vCPUs (AMD EPYC).", "RPBE single points on a crystal at several volumes in VASP (2 atoms): 45 s on 16 vCPUs (AMD EPYC).", "BEEF-vdW single points on a crystal at several volumes in VASP (2 atoms): 384 s on 16 vCPUs (AMD EPYC).", "r²SCAN+rVV10 single points on a crystal at several volumes in VASP (2 atoms): 132 s on 16 vCPUs (AMD EPYC).", "a search with the learned potential PET-MAD, 4 runs (54 atoms): 42 to 58 s each on 16 vCPUs (AMD EPYC).", "rev-vdW-DF2 relaxation of a slab in VASP, with the learned potential PET-MAD choosing the steps, 5 runs (54 atoms): 1,030 to 3,320 s each on 16 vCPUs (AMD EPYC).", "rev-vdW-DF2 single point on a slab in VASP, with Bader's charges by critic2, 4 runs (54 atoms): 633 to 2,319 s each on 16 vCPUs (AMD EPYC, Intel Xeon).", "RPBE, BEEF-vdW and r²SCAN+rVV10 single points on a slab in VASP, 4 runs (54 atoms): 3,623 to 7,406 s each on 16 vCPUs (AMD EPYC, Intel Xeon).", "rev-vdW-DF2 test for spin in VASP (54 atoms): 2,623 s on 16 vCPUs (AMD EPYC).", "rev-vdW-DF2 relaxation of a molecule, and its single points in four functionals, in VASP, 2 runs (1 to 2 atoms): 132 to 882 s each on 16 vCPUs (AMD EPYC)."]}